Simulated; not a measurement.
{"formula": "CaNi2O4", "space_group": "P-1", "property": "relaxed structure and formation energy", "method": {"name": "r²SCAN+U (U = 2.4 eV on Ni)", "program": "dft", "known_error": "On oxides and halides with a U in our tests, it missed measured formation enthalpies by 0.03 eV per atom and volumes by 1% on average. Its competing phases and elements may have used any of our builds. Put on one zero, their energies agreed within 0.13 meV per atom in nine of ten, but about one magnetic run in fifty ended in another state."}, "notes": ["A learned potential took the relaxation's first steps, and DFT finished it. No distortion of lower symmetry was looked for, except any that an order of spins or orbitals brings, so the crystal may be unstable against one.", "The hull is built from a list of measured and predicted phases of these elements, in the same method. Most of those were relaxed by a learned potential and then loosely by DFT, which in a few left the potential's cell as it was.", "The energies of the metals with a U, and of O₂, F₂ and Cl₂, each have a shift that is fitted to measured formation enthalpies.", "A label such as O1 counts that element's sites, in the structure's order.", "The formation energy is relative to fcc Ca, Ni's fitted energy and O₂'s fitted energy.", "Its gap is called direct or indirect in the zone of the magnetic cell, which is twice as large as the crystal's primitive cell and folds its bands.", "In our tests on oxides, the gap in r²SCAN with a U missed measured ones by 0.5 eV on average, and was about as often too wide as too narrow.", "r²SCAN+U can choose the wrong magnetic order, or give one to a crystal that really has none.", "With a U, an order of the d orbitals can distort a crystal far more than it really does."], "caution": "Some of these results are doubtful; see the notes after them.", "structure": {"cell": {"a": 3.089, "b": 4.858, "c": 5.517, "alpha": 97.78, "beta": 103.22, "gamma": 94.36}, "sites": [["Ca", "1a", 0, 0, 0], ["Ni", "2i", 0.2543, 0.7446, 0.4971], ["O", "2i", 0.1281, 0.3865, 0.3118], ["O", "2i", 0.3793, 0.0999, 0.7013]], "relaxed_in": "r²SCAN+U (U = 2.4 eV on Ni)", "before_relaxation": {"source": "a calculated one from the Alexandria database", "space_group": "C2/m", "cell": {"a": 10.864, "b": 3.103, "c": 4.88, "beta": 99.63}, "sites": [["Ca", "2a", 0, 0, 0], ["Ni", "4i", 0.2481, 0, 0.7444], ["O", "4i", 0.1565, 0, 0.3862], ["O", "4i", 0.3508, 0, 0.097]]}}, "values": {"formation_energy_eV_per_atom": -1.626, "energy_above_hull_meV_per_atom": 52, "band_gap_eV": 0.84, "gap_is_direct": false, "least_direct_gap_eV": 1.19, "density_g_per_cm3": 4.63, "volume_Å3_per_atom": 11.34, "magnetic_order": "antiferromagnetic", "kind_of_order_is_decided_in_this_method": true, "net_moment_μB_per_formula_unit": 0.0, "dimensions_of_bonding": 3, "is_polar": false, "nearest_neighbours_Å": {"Ni–O": 1.86, "Ca–O": 2.31}, "neighbours": {"Ca": "6 O (4 at 2.31 and 2 at 2.35 Å) [CaO₆ octahedron, angles 72 to 108°]", "Ni": "6 O at 1.86 to 2.25 Å [NiO₆ octahedron, uneven bonds, angles 82 to 100°]", "O1": "3 Ni (1 at 1.86, 1 at 1.88 and 1 at 2.15 Å, the nearest two 95° apart) and 1 Ca at 2.31 Å", "O2": "3 Ni (1 at 1.89, 1 at 1.93 and 1 at 2.25 Å, the nearest two 94° apart) and 2 Ca at 2.31 and 2.35 Å"}, "shortest_distances_of_other_pairs_Å": {"Ni–Ni": 2.76, "Ca–Ca": 3.09, "Ca–Ni": 3.12}, "lowest_mixture_of_other_formulas": [{"formula": "Ni7O8", "space_group": "Fm-3m", "share_of_atoms": 0.536, "formation_energy_eV_per_atom": -1.166, "structure_is_from": "our own calculations"}, {"formula": "CaO2", "space_group": "C2/c", "share_of_atoms": 0.268, "formation_energy_eV_per_atom": -2.259, "structure_is_from": "OQMD"}, {"formula": "Ca3Ni2O6", "space_group": "R-3c", "share_of_atoms": 0.196, "formation_energy_eV_per_atom": -2.285, "structure_is_by_analogy": true}], "energy_above_that_mixture_meV_per_atom": 52}, "notes_on_the_results": {"notes": ["The crystal's relaxation began in space group C2/m with 7 atoms in the primitive cell, and didn't keep that symmetry.", "Through its 6 O, Ca shares edges with 2 Ca and 6 Ni, and corners with 6 Ni. Through its 6 O, Ni shares edges with 3 Ca and 6 Ni, and corners with 3 Ca.", "Another structure of this formula, one from the Materials Project in space group Pnma, lies 42 meV per atom below the crystal. That structure has a formation energy of −1.669 eV per atom and 9.9 Å³ per atom, and is listed with 28 atoms in its primitive cell. On its own mesh of k-points, that structure's gap is zero in r²SCAN+U (a full calculation may find another magnetic order, and a gap that differs by about 1 eV).", "Occupations of the d shells' natural orbitals, out of 1 for each spin, with U = 2.4 eV on Ni: Ni, majority 1.00 × 3, 0.99, 0.59 and minority 1.00 × 3, 0.36, 0.23.", "The electrons with a U may settle in several states, and this is the lowest that a search found in this cell. The orbitals with a U have less symmetry than the starting structure, and the atoms were free to follow."]}, "run_times": {"relaxation_and_ground_state": ["The learned potential PET-OMat, first guess at the structure, which DFT may not use (7 atoms): 8 s on 4 vCPUs (AMD EPYC).", "r²SCAN+U single point, 18 runs: from 8 s (7 atoms, 240 k-points, light settings) to 27 s (7 atoms, 240 k-points, spin-polarised, light settings) on 4 vCPUs (AMD EPYC), summing to 4.2 min.", "r²SCAN+U single point, 37 runs (spin-polarised): from 6 s (14 atoms, 120 k-points, light settings) to 69 s (14 atoms, 576 k-points) on 16 vCPUs (AMD EPYC), summing to 9.5 min.", "r²SCAN+U search for the lowest filling of the orbitals, 4 runs (spin-polarised, light settings): from 11 s (7 atoms, 36 k-points) to 19 s (7 atoms, 40 k-points) on 4 vCPUs (AMD EPYC), summing to 56 s.", "r²SCAN+U relaxation, 7 runs (spin-polarised): from 13 s (7 atoms, 240 k-points, 6 steps) to 2.1 min (14 atoms, 576 k-points, 6 steps) on 16 vCPUs (AMD EPYC), summing to 6.2 min.", "r²SCAN+U single point with band energies, 3 runs (14 atoms, 576 k-points, spin-polarised): from 30 s (bands at 15 k-points) to 61 s (bands at 410 k-points) on 16 vCPUs (AMD EPYC), summing to 2.1 min.", "Together these used 5.1 vCPU-hours."]}}